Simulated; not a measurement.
{"formula": "Ti2MnPtC", "space_group": "P4/mmm", "property": "optical response and colour of a metal", "method": {"name": "r²SCAN", "program": "dft", "known_error": "In our tests on 21 metals, its reflectance near 633 nm missed the measured one by 4 percentage points in the median, but by 19 to 28 in copper, TiN and AuAl₂, and in an earlier test by 38 in VN."}, "notes": ["The spectrum is that of independent particles, without local fields or spin–orbit coupling. The free electrons' damping isn't calculated, but taken as 0.1 eV. The transitions between bands are smeared by 0.1 eV, and their lifetimes, which would smooth peaks and dips, are left out.", "A reflectance is a flat surface's at normal incidence, and the colour is that of its mirror reflection in daylight. They and ε are means over polarisations. The film is free-standing and has that mean ε, and the sunlight is AM1.5G. The sphere is far smaller than the wavelength, and a value for a range is a mean over photon energy. The dip is the lowest clear local minimum from 390 to 750 nm, and its place is only rough.", "These are the figures of the magnetic order that is given, and can change much with that order. The plasma energy and colour can be far off if the moments are false.", "The lowest plasmon is taken as the first energy at which ε₁ rises through zero with an ε₂ under 2, or under 5 if that zero is sharp. The strongest peak of energy loss can lie far higher. Over 8 eV ε₁ often grazes zero, so the plasmon can be many eV wide, and another zero could have counted. Its energy hasn't been tested against measurement.", "The remaining notes are on the crystal's structure and ground state.", "r²SCAN can give a metal moments that are too large, or that the real one lacks, and can choose the wrong order."], "structure": {"cell": {"a": 4.167, "c": 3.882}, "sites": [["Ti", "2e", 0, 0.5, 0.5], ["Mn", "1a", 0, 0, 0], ["Pt", "1c", 0.5, 0.5, 0], ["C", "1b", 0, 0, 0.5]], "relaxed_in": "r²SCAN", "starting_structure": "a calculated one from the Alexandria database"}, "values": {"unscreened_plasma_energy_of_free_electrons_eV": 3.37, "least_unscreened_plasma_energy_over_polarisations_eV": 1.67, "polarisation_of_plasmon_and_onset": "across c", "lowest_plasmon_eV": 11.14, "interband_onset_eV": null, "reflectance_percent": {"450 nm": 45, "550 nm": 50, "633 nm": 45, "650 nm": 45}, "permittivity_at_633_nm": {"ε1": 7.0, "ε2": 16}, "dip_in_reflectance": {"wavelength_nm": 460, "reflectance_percent": 45}, "interband_ε2": {"0.5 eV": 53, "0.75 eV": 42, "1 eV": 31, "1.25 eV": 20, "1.5 eV": 21, "2 eV": 16, "3 eV": 19, "5 eV": 12}, "colour_CIELAB": {"L*": 75, "a*": -6, "b*": 2, "C*": 6}, "sunlight_absorbed_by_an_opaque_piece_percent": 47, "daylight_through_a_10_nm_film_percent": 24, "width_of_hyperbolic_range_eV": 0.03, "absorption_of_a_small_sphere_in_water_um2_per_um3": {"400 to 700 nm": 12, "700 to 1350 nm": 6.2}, "mean_interband_ε2_from_800_to_2500_nm": 33}, "ground_state": {"method": "r²SCAN", "program": "dft", "energy_above_hull_meV_per_atom": 132, "magnetic_order": "antiferromagnetic"}, "notes_on_the_results": {"notes": ["The free electrons' plasma energy is 3.37 eV (4.0 across c and 1.7 along c). The plasmon is given for light polarised across c, where the crystal conducts best. That polarisation's ε₁ first rises through zero at 1.28 eV, but with an ε₂ of 15 that is too damped to count as a plasmon. The lowest zero that is sharp, or has little loss, is the plasmon at 11.14 eV.", "Up to 8 eV, the mean ε₂ of the transitions between bands has a local peak of 21 at 2.3 eV. For light polarised across c, the ε₂ of the transitions between bands is already over 1 at 0.3 eV, the lowest energy that is looked at, so no onset is given. A clear window, in which it stays under 1 just above the plasmon, is looked for only where the plasmon lies under 5 eV.", "At 633 nm, depending on the polarisation, it reflects 46% across c and 42% along c, a contrast of 4 points.", "Between 0.5 and 5 eV, a small sphere of it in water absorbs with its most prominent peak at 1.28 eV, where its cross-section for each volume is 7.3 μm² per μm³ and ε is 0.16 + 15i for the polarisation that absorbs most. By 5 eV that cross-section has risen further, to 41. The sphere's plasmon needs ε₁ near −3.5 and a small ε₂.", "From 3.20 eV to 3.87 eV, ε₁ is negative for one polarisation and positive for another, and that is the widest of several such stretches. But to count as hyperbolic it has to be larger in size than ε₂ in both, and no such range is 0.05 eV wide. Within that stretch it comes nearest at 3.50 eV, where ε is 3.0 + 13i across c and −3.3 + 14i along c."]}, "run_times": {"this_property": ["r²SCAN single point with independent-particle optics (10 atoms, 648 k-points, 324-point k-mesh for the optics, 146 bands, k·p interpolation between the k-points, spin-polarised): 4.6 min on 4 vCPUs (Intel Xeon)."]}}